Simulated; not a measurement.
{"formula": "LaAg3In2", "space_group": "Cmmm", "property": "optical response and colour of a metal", "method": {"name": "r²SCAN", "program": "dft", "known_error": "In our tests on 21 metals, its reflectance near 633 nm missed the measured one by 4 percentage points in the median, but by 19 to 28 in copper, TiN and AuAl₂, and in an earlier test by 38 in VN."}, "notes": ["The spectrum is that of independent particles, without local fields or spin–orbit coupling. The free electrons' damping isn't calculated, but taken as 0.1 eV. The transitions between bands are smeared by 0.1 eV, and their lifetimes, which would smooth peaks and dips, are left out.", "A reflectance is a flat surface's at normal incidence, and the colour is that of its mirror reflection in daylight. They and ε are means over polarisations. The film is free-standing and has that mean ε, and the sunlight is AM1.5G. The sphere is far smaller than the wavelength, and a value for a range is a mean over photon energy.", "r²SCAN puts the filled d bands of Ag too high, so any transitions from them begin too low, in a true metal by some tenths of an eV. r²SCAN misplaces the f levels of La, so the transitions from or to them are unreliable.", "The lowest plasmon is taken as the first energy at which ε₁ rises through zero with an ε₂ under 2, or under 5 if that zero is sharp. The strongest peak of energy loss can lie far higher. Over 8 eV ε₁ often grazes zero, so the plasmon can be many eV wide, and another zero could have counted. Its energy hasn't been tested against measurement."], "structure": {"cell": {"a": 5.901, "b": 9.803, "c": 4.701}, "sites": [["La", "2a", 0, 0, 0], ["Ag", "2c", 0.5, 0, 0.5], ["Ag", "4i", 0, 0.3398, 0], ["In", "4f", 0.25, 0.25, 0.5]], "relaxed_in": "r²SCAN", "starting_structure": "a guess, made by putting other elements into another crystal's structure, and relaxing or resizing it with learned potentials"}, "values": {"unscreened_plasma_energy_of_free_electrons_eV": 5.11, "least_unscreened_plasma_energy_over_polarisations_eV": 4.76, "polarisation_of_plasmon_and_onset": "along a", "lowest_plasmon_eV": 10.81, "interband_onset_eV": null, "reflectance_percent": {"450 nm": 51, "550 nm": 56, "633 nm": 62, "650 nm": 62}, "permittivity_at_633_nm": {"ε1": -8.0, "ε2": 17}, "interband_ε2": {"0.5 eV": 41, "0.75 eV": 37, "1 eV": 23, "1.25 eV": 23, "1.5 eV": 26, "2 eV": 16, "3 eV": 9.2, "5 eV": 5.4}, "plasmonic_quality_−ε1/ε2_at_633_nm": 0.47, "colour_CIELAB": {"L*": 80, "a*": 3, "b*": 6, "C*": 7}, "sunlight_absorbed_by_an_opaque_piece_percent": 38, "daylight_through_a_10_nm_film_percent": 31, "width_of_hyperbolic_range_eV": 0.0, "absorption_of_a_small_sphere_in_water_um2_per_um3": {"400 to 700 nm": 21, "700 to 1350 nm": 5.5}, "mean_interband_ε2_from_800_to_2500_nm": 29}, "ground_state": {"method": "r²SCAN", "program": "dft", "energy_above_hull_meV_per_atom": 4, "magnetic_order": "none"}, "notes_on_the_results": {"notes": ["The free electrons' plasma energy is 5.11 eV (5.7 along a, 4.8 along b and 4.8 along c). The plasmon is given for light polarised along a, where the crystal conducts best. With the transitions between bands, the lowest plasmon lies at 10.81 eV, where that polarisation's ε₁ rises through zero and ε₂, with the free electrons' part, is 0.89.", "Up to 8 eV, the mean ε₂ of the transitions between bands has a local peak of 11 at 3.7 eV. For light polarised along a, the ε₂ of the transitions between bands is already over 1 at 0.3 eV, the lowest energy that is looked at, so no onset is given. A clear window, in which it stays under 1 just above the plasmon, is looked for only where the plasmon lies under 5 eV.", "At 633 nm, by axis, ε is −11 + 19i along a, −3.9 + 17i along b and −9.0 + 16i along c. Depending on the polarisation, it reflects 66% along a, 56% along b and 64% along c, a contrast of 10 points.", "The absorption of a small sphere of it in water has no strong, clear peak between 0.5 and 5 eV, but rises to 99 μm² per μm³ by 5 eV. The sphere's plasmon needs ε₁ near −3.5 and a small ε₂.", "From 2.99 eV to 3.71 eV, ε₁ is negative for one polarisation and positive for another, and that is the widest of several such stretches. But to count as hyperbolic it has to be larger in size than ε₂ in both, and no such range is 0.05 eV wide. Within that stretch it comes nearest at 3.40 eV, where ε is −3.3 + 10i along a, 0.37 + 9.1i along b and 2.5 + 10i along c."]}, "run_times": {"this_property": ["r²SCAN single point with independent-particle optics (6 atoms, 504 k-points, 252-point k-mesh for the optics, 100 bands, k·p interpolation between the k-points): 77 s on 4 vCPUs (AMD EPYC)."]}}